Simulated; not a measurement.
{"material": "amorphous In₅₇Ge₂₆Zn₁₂Hf₅ oxide", "family": "amorphous oxide semiconductors", "design": {"base": "In", "second": "Hf", "second_percent": 5, "third": "Zn", "third_percent": 12, "fourth": "Ge", "fourth_percent": 26}, "nominal_atomic_percent": {"Ge": 10.02, "Hf": 1.93, "In": 21.97, "O": 61.46, "Zn": 4.62}, "method": "One cell of this glass, which learned potentials quenched from the melt and DFT then relaxed. One cell's values scatter about the glass's. Springs kept the hot anions from pairing. So fast a quench leaves more disorder than a real glass has, and the composition may really crystallise or unmix. VASP then calculated the cells in r²SCAN+rVV10 at one k-point, without spin. A cell counts as relaxed if no force is over 0.15 eV/Å. A learned potential proposes how the ions follow a strain or a field, and directions in which it slides are pinned. That can leave one cell's modulus a fifth too high. The moduli are Voigt's averages, an upper bound. Neighbours are counted within 1.32 times the cation's usual distance to its three nearest anions, and their means are over the cations. The mean bond length averages each kind of bond's median. The formation energy is from the elements' crystals and molecules, whose runs had their own cutoff and k-meshes, with no correction. The electrons' responses are plain r²SCAN's. The spectrum is of independent electrons on a finer mesh, with the empty bands raised by HSE06's shift. Tauc's line is fitted where α is 30,000 to 200,000 per cm, and no gap is given where it ends well below the cells' lowest transitions. The index is at 633 nm, from ε∞ in a finite field, with that spectrum's dispersion.", "check_against_measurements": {"summary": "Against measurements on dense films and bulk glasses of oxides and oxynitrides, this method's mean error, and its root-mean-square error in a change, were: density 1% low and 5% (45 cases); Young's modulus 18% low and 21% (29 cases); index 1% high and 3% (34 cases); dielectric constant κ 3% low and 37% (76 cases); Tauc gap 13% low and 23% (31 cases, and 1 with no value). Over amorphous materials of all sorts, they were 1% high and 2% for 50 bond lengths, and 1% high and 13% for 53 coordination numbers. No formation energy or thermal conductivity was compared.", "properties": {"density": {"bar": "met", "least_change_taken_as_resolved": "12%"}, "Young's modulus": {"bar": "missed, with an error in a change of 21% (23% among films), against a bar of 11% and 64% for predicting no change", "least_change_taken_as_resolved": "26%"}, "refractive index": {"bar": "missed, with an error in a change of 4.1% among films, against a bar of 3.5% and 19% for predicting no change", "least_change_taken_as_resolved": "7%"}, "dielectric constant κ": {"bar": "missed, with an error in a change of 37% (45% among films), against a bar of 15% and 90% for predicting no change", "least_change_taken_as_resolved": "57%"}, "mean bond length": {"bar": "missed, with an error in a change of 2.7% among films, against a bar of 2% and 22% for predicting no change", "least_change_taken_as_resolved": "4%"}, "mean coordination number": {"bar": "missed, with an error in a change of 13% (15% among films), against a bar of 10% and 69% for predicting no change", "least_change_taken_as_resolved": "17%"}}}, "atoms_in_the_cell": {"Ge": 10, "Hf": 2, "In": 22, "O": 62, "Zn": 5}, "density_g_per_cm3": 6.261, "youngs_modulus_gpa": 95.835, "mean_coordination": 5.205, "mean_bond_length_angstrom": 2.059, "formation_energy_ev_per_atom": -1.881, "static_dielectric_constant": 14.18, "refractive_index": 2.005, "bulk_modulus_gpa": 103.542, "shear_modulus_gpa": 35.607, "electronic_dielectric_constant": 3.852, "hse06_gap_between_levels_at_gamma_ev": 2.635, "failures": [], "structure_from_the_learned_potential": {"cubic_cell_side_angstrom": 10.964, "positions_angstrom": {"Ge": [[1.044, 10.114, 5.931], [8.097, 2.325, 0.213], [8.076, 2.716, 4.449], [10.275, 1.315, 7.192], [0.999, 8.659, 0.503], [5.754, 6.871, 6.146], [1.195, 5.15, 2.489], [10.781, 4.515, 7.79], [3.477, 2.079, 4.09], [7.662, 6.597, 8.749]], "Hf": [[7.907, 10.657, 2.68], [9.61, 7.646, 2.379]], "In": [[10.168, 0.436, 10.475], [0.371, 2.605, 4.42], [2.476, 10.316, 9.202], [4.234, 10.126, 1.66], [4.393, 1.58, 6.982], [7.358, 4.939, 1.187], [5.432, 10.165, 4.827], [2.705, 4.947, 5.754], [7.518, 3.39, 7.569], [4.417, 7.766, 10.359], [1.953, 2.878, 9.064], [7.615, 0.14, 8.322], [5.826, 4.469, 3.88], [1.888, 1.706, 1.153], [8.728, 8.557, 5.447], [4.654, 4.566, 8.637], [6.134, 7.686, 2.741], [10.062, 5.656, 10.612], [10.103, 8.923, 8.446], [0.368, 10.424, 2.972], [4.987, 1.547, 10.196], [3.67, 4.81, 0.925]], "O": [[4.715, 1.203, 4.97], [3.914, 3.816, 4.219], [3.672, 3.254, 10.364], [8.253, 9.005, 1.507], [3.42, 1.358, 2.526], [9.419, 6.978, 8.611], [9.814, 7.127, 4.387], [5.959, 10.877, 2.589], [1.875, 3.836, 1.484], [0.315, 2.78, 7.455], [4.5, 5.834, 6.831], [3.24, 1.175, 8.626], [0.449, 1.498, 2.704], [10.922, 0.583, 5.696], [5.018, 8.478, 6.212], [6.413, 2.774, 0.31], [8.998, 3.803, 0.525], [0.542, 10.407, 0.851], [0.782, 5.453, 6.718], [2.185, 2.072, 5.239], [5.7, 2.593, 8.303], [8.68, 0.946, 1.182], [9.581, 3.302, 5.082], [6.828, 3.416, 5.552], [6.66, 5.114, 8.526], [7.095, 9.068, 4.171], [6.072, 10.737, 9.742], [8.575, 1.775, 9.58], [8.818, 9.945, 9.803], [10.603, 5.663, 1.891], [8.534, 9.626, 7.141], [5.833, 10.911, 6.921], [4.282, 8.861, 3.373], [2.596, 6.203, 2.301], [3.939, 5.846, 10.112], [3.161, 3.629, 7.421], [2.41, 10.084, 6.988], [10.476, 7.658, 0.335], [6.506, 7.949, 9.195], [0.801, 8.34, 2.385], [10.845, 0.161, 8.359], [0.55, 4.677, 9.407], [7.886, 6.551, 2.43], [2.359, 7.082, 5.327], [5.428, 5.332, 1.901], [8.009, 6.177, 10.554], [5.592, 8.558, 0.873], [7.387, 6.969, 6.765], [2.793, 8.62, 0.57], [5.756, 6.429, 4.452], [8.562, 1.583, 7.024], [9.554, 9.608, 3.556], [8.116, 1.02, 4.182], [0.952, 8.997, 9.623], [9.105, 4.556, 7.968], [1.138, 4.603, 4.162], [3.415, 0.32, 0.13], [3.772, 8.715, 8.657], [1.781, 9.906, 4.373], [0.034, 8.731, 6.42], [7.43, 3.532, 2.991], [0.804, 1.806, 10.402]], "Zn": [[3.114, 8.202, 6.767], [7.294, 9.109, 10.757], [0.371, 6.898, 5.473], [5.537, 9.352, 8.069], [2.534, 7.909, 3.462]]}}, "structure_relaxed_by_dft": {"cubic_cell_side_angstrom": 10.934, "positions_angstrom": {"Ge": [[1.067, 10.102, 5.905], [8.07, 2.318, 0.208], [8.061, 2.717, 4.441], [10.245, 1.311, 7.167], [1.008, 8.623, 0.507], [5.736, 6.85, 6.135], [1.183, 5.129, 2.488], [10.747, 4.516, 7.767], [3.456, 2.063, 4.072], [7.647, 6.576, 8.719]], "Hf": [[7.895, 10.617, 2.683], [9.587, 7.612, 2.378]], "In": [[10.138, 0.424, 10.444], [0.364, 2.601, 4.426], [2.457, 10.296, 9.169], [4.231, 10.117, 1.661], [4.356, 1.581, 6.951], [7.343, 4.927, 1.189], [5.42, 10.141, 4.815], [2.698, 4.938, 5.734], [7.488, 3.37, 7.562], [4.417, 7.748, 10.334], [1.936, 2.878, 9.035], [7.584, 0.132, 8.286], [5.802, 4.441, 3.867], [1.868, 1.693, 1.137], [8.691, 8.509, 5.433], [4.627, 4.555, 8.619], [6.086, 7.641, 2.736], [10.039, 5.618, 10.583], [10.092, 8.888, 8.412], [0.355, 10.405, 2.968], [4.964, 1.54, 10.16], [3.654, 4.794, 0.931]], "O": [[4.718, 1.213, 4.944], [3.88, 3.808, 4.178], [3.645, 3.239, 10.355], [8.276, 8.993, 1.49], [3.386, 1.315, 2.518], [9.411, 6.946, 8.568], [9.785, 7.082, 4.377], [5.944, 10.88, 2.598], [1.86, 3.812, 1.49], [0.312, 2.779, 7.417], [4.467, 5.84, 6.835], [3.217, 1.182, 8.603], [0.433, 1.512, 2.698], [10.893, 0.589, 5.663], [5.006, 8.461, 6.194], [6.383, 2.774, 0.315], [8.988, 3.788, 0.518], [0.555, 10.382, 0.849], [0.784, 5.455, 6.702], [2.182, 2.057, 5.249], [5.67, 2.58, 8.288], [8.655, 0.935, 1.171], [9.553, 3.336, 5.086], [6.794, 3.4, 5.539], [6.626, 5.105, 8.487], [7.073, 9.039, 4.141], [6.054, 10.699, 9.726], [8.533, 1.77, 9.534], [8.802, 9.912, 9.76], [10.553, 5.639, 1.898], [8.537, 9.614, 7.106], [5.816, 10.891, 6.903], [4.272, 8.845, 3.368], [2.583, 6.186, 2.29], [3.922, 5.833, 10.094], [3.147, 3.621, 7.391], [2.447, 10.088, 6.951], [10.46, 7.612, 0.333], [6.485, 7.932, 9.158], [0.792, 8.312, 2.389], [10.843, 0.156, 8.328], [0.58, 4.672, 9.377], [7.857, 6.534, 2.43], [2.369, 7.059, 5.299], [5.407, 5.334, 1.9], [7.983, 6.158, 10.521], [5.59, 8.545, 0.88], [7.382, 6.948, 6.738], [2.803, 8.591, 0.589], [5.728, 6.395, 4.446], [8.532, 1.578, 6.986], [9.529, 9.568, 3.574], [8.136, 1.021, 4.17], [0.955, 8.957, 9.595], [9.074, 4.518, 8.024], [1.134, 4.589, 4.166], [3.396, 0.316, 0.12], [3.742, 8.683, 8.638], [1.804, 9.907, 4.339], [0.078, 8.705, 6.402], [7.42, 3.519, 2.973], [0.773, 1.814, 10.366]], "Zn": [[3.099, 8.164, 6.758], [7.284, 9.082, 10.727], [0.386, 6.884, 5.443], [5.503, 9.332, 8.046], [2.534, 7.896, 3.446]]}}, "run_times": ["melt and quench on the learned potential PET-MAD-S 1.6 (with VASP's single points, to correct its pressure), 6 runs (99 to 101 atoms): 2,632 to 6,649 s each on 16 vCPUs (AMD EPYC).", "r²SCAN+rVV10 relaxation in VASP, 6 runs (99 to 101 atoms): 1,302 to 7,431 s each on 16 vCPUs (AMD EPYC, Intel Xeon).", "r²SCAN response to a field in VASP, 4 runs (99 to 101 atoms): 2,714 to 5,339 s each on 16 vCPUs (AMD EPYC).", "r²SCAN+rVV10 force constants in VASP, 4 runs (99 to 101 atoms): 1,429 to 2,501 s each on 16 vCPUs (AMD EPYC, Intel Xeon).", "r²SCAN+rVV10 elastic constants in VASP, 6 runs (99 to 101 atoms): 2,895 to 5,117 s each on 16 vCPUs (AMD EPYC, Intel Xeon).", "HSE06 levels in VASP, 4 runs (99 to 101 atoms): 366 to 567 s each on 16 vCPUs (AMD EPYC).", "r²SCAN optical spectrum in VASP, 4 runs (99 to 101 atoms): 1,583 to 2,703 s each on 16 vCPUs (AMD EPYC, Intel Xeon)."]}